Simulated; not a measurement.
{"material": "amorphous Ti₀.₈Ta₀.₂O₂.₁ on 4H-SiC", "family": "amorphous insulators on GaN and silicon carbide", "design": {"channel": "4H-SiC", "host": "Ti", "guest": "Ta", "share": 0.2, "nitrogen": 0}, "what": "one cell of amorphous Ti₀.₈Ta₀.₂O₂.₁", "formula": "Ta6Ti24O63", "method": "Quenched from the melt with the learned potential PET-MAD, which also gave the vibrations, and relaxed with its cell in r²SCAN (our DFT code). The gap with vibrations is from one snapshot, so its difference from the gap at rest is noisy. A gap is at Γ. It passes over one filled level for every 20 anions, and up to as many empty ones that are spread over fewer than ten atoms. The number of empty levels that are passed over is 2 in r²SCAN, 1 in HSE06, and in dielectric-dependent PBE0 1 at rest and 2 in the snapshot. So those four gaps may not all end on the same level. With 1 empty level passed over in each, and the same filled ones, the gaps would be 3.39, 4.61, 5.32 and 5.24 eV. Our DFT code is version 0.2.0, and VASP is version 6.6.1, in our patched build r10. PET-MAD gives forces in two ways, as the gradient of its energy and by a quicker direct prediction, which needn't agree with it. This cell was quenched with the gradient, and the glasses in the method's own check against measurements with the direct forces. The optical permittivity is from r²SCAN in VASP.", "check_against_measurements": {"summary": "Barriers for holes were compared with 18 photoemission values from three groups, mostly of simple oxides on GaN. A change of insulator within one group's values was 0.63 eV off, against 1.03 eV for predicting no change, but among the metal oxides alone it was hardly better than predicting no change. Barriers for electrons failed the same check (1.6 eV off, no better than no change), and oxynitrides, the interface's own dipole and the other properties are unchecked.", "properties": {"barrier for holes": {"bar": "missed, with an error in a change of 0.63 eV, where 0.5 was allowed and predicting no change gives 1.03", "least_change_taken_as_resolved": "0.65 eV"}}, "failed": {"barrier for electrons": "an error in a change of 1.63 eV, against a bar of 0.50 and 1.60 for predicting no change"}}, "known_limit": "Against 12 measured cases on GaN and SiC, ten of this method's conduction edges were within about 0.8 eV, as often high as low. MgO's was about 3 eV too low, and that of an oxide of Al and Ti 1.5 eV too high. So a change in the barrier for electrons between insulators was no better than predicting none.", "caveats": ["By our own rule, a cell is partly crystallised if its cations' strongest Bragg peak is over half a perfect crystal's. Glassy ones have 0.15 to 0.4 of it, and some lie between.", "The hybrid's gaps of these glasses can miss those of real films by about 2 eV either way. Silica's is 9.9 eV against a measured 8.9 (Afanas'ev and Stesmans, 2000), and MgO's barriers on GaN are 2.3 eV for holes and 0.1 for electrons, against a measured 1.2 and 2.8 (Supardan and colleagues, 2019)."], "quench_ps": 13.8, "partly_crystallised": false, "density_g_cm3": 3.815, "optical_permittivity_zz": 4.097, "gap_ev": {"r2scan": 3.486, "hse06": 4.607, "dielectric_dependent_pbe0": 5.322, "dielectric_dependent_pbe0_with_vibrations": 5.355}, "cations": {"Ta": {"anions_around": 5.333, "median_bond_angstrom": 1.954}, "Ti": {"anions_around": 4.75, "median_bond_angstrom": 1.86}}, "largest_force_left_ev_angstrom": 0.033, "structure_from_learned_potential": {"lattice_angstrom": [[11.25, 0.0, 0.0], [0.0, 11.25, 0.0], [0.0, 0.0, 11.25]], "sites_fractional": [["Ti", 0.2394, 0.3111, 0.3365], ["O", 0.1211, 0.4251, 0.3553], ["Ti", 0.3575, 0.0303, 0.8731], ["Ti", 0.0113, 0.1437, 0.243], ["O", 0.8637, 0.1481, 0.1301], ["Ta", 0.8208, 0.6117, 0.1572], ["Ti", 0.5233, 0.7153, 0.6895], ["Ti", 0.7802, 0.7524, 0.6195], ["O", 0.1376, 0.8155, 0.1428], ["Ta", 0.5421, 0.6645, 0.9948], ["O", 0.4883, 0.0194, 0.4798], ["O", 0.834, 0.1055, 0.8539], ["Ti", 0.2353, 0.3089, 0.7818], ["O", 0.9416, 0.2988, 0.2542], ["O", 0.2136, 0.5843, 0.0434], ["O", 0.8284, 0.4801, 0.7706], ["O", 0.9373, 0.9363, 0.0078], ["Ti", 0.39, 0.452, 0.5485], ["O", 0.65, 0.2141, 0.2611], ["O", 0.7447, 0.6432, 0.5043], ["Ti", 0.0941, 0.9875, 0.9945], ["O", 0.3475, 0.7496, 0.3445], ["Ta", 0.6873, 0.2382, 0.6195], ["O", 0.6992, 0.6695, 0.044], ["O", 0.246, 0.9449, 0.9434], ["O", 0.5161, 0.4708, 0.4355], ["O", 0.4629, 0.0571, 0.9933], ["O", 0.8114, 0.8606, 0.4862], ["Ti", 0.447, 0.8851, 0.3767], ["Ti", 0.215, 0.8351, 0.2917], ["O", 0.1019, 0.0817, 0.1213], ["Ta", 0.5283, 0.156, 0.356], ["O", 0.5111, 0.5598, 0.6569], ["Ti", 0.8797, 0.0126, 0.493], ["O", 0.6903, 0.2701, 0.0339], ["O", 0.9547, 0.6315, 0.058], ["Ti", 0.6733, 0.4934, 0.4267], ["Ti", 0.0698, 0.6975, 0.7423], ["O", 0.339, 0.396, 0.7023], ["Ti", 0.5326, 0.9779, 0.6362], ["O", 0.7679, 0.3871, 0.3554], ["O", 0.8206, 0.7755, 0.2323], ["O", 0.9635, 0.0355, 0.6307], ["O", 0.947, 0.4457, 0.5263], ["O", 0.1395, 0.1883, 0.3316], ["O", 0.0654, 0.5338, 0.7366], ["O", 0.5205, 0.0055, 0.2562], ["O", 0.5663, 0.2428, 0.5004], ["O", 0.4408, 0.3407, 0.9846], ["O", 0.951, 0.0398, 0.3523], ["Ti", 0.5391, 0.9622, 0.0966], ["Ta", 0.9553, 0.414, 0.6843], ["O", 0.289, 0.5718, 0.5175], ["O", 0.3047, 0.9612, 0.3158], ["Ti", 0.9632, 0.4329, 0.3575], ["O", 0.3043, 0.1666, 0.8064], ["O", 0.8569, 0.2605, 0.6765], ["O", 0.636, 0.8514, 0.6463], ["O", 0.5897, 0.8162, 0.3529], ["O", 0.7644, 0.1209, 0.5116], ["O", 0.4451, 0.5588, 0.0727], ["O", 0.4253, 0.7976, 0.5577], ["Ti", 0.7342, 0.7522, 0.3602], ["O", 0.3953, 0.2229, 0.3049], ["O", 0.9306, 0.5699, 0.2896], ["O", 0.3066, 0.3347, 0.4823], ["O", 0.6952, 0.4158, 0.5884], ["O", 0.6272, 0.3177, 0.7724], ["O", 0.0669, 0.0876, 0.8695], ["O", 0.0702, 0.2876, 0.7295], ["O", 0.2142, 0.3767, 0.9251], ["O", 0.7869, 0.4487, 0.1304], ["Ti", 0.7754, 0.2942, 0.1861], ["Ti", 0.2719, 0.7282, 0.5176], ["O", 0.4946, 0.8076, 0.0729], ["O", 0.6869, 0.665, 0.7332], ["O", 0.6065, 0.5049, 0.9], ["Ti", 0.5914, 0.3408, 0.9343], ["O", 0.0902, 0.7567, 0.8901], ["Ti", 0.6666, 0.4955, 0.7382], ["Ti", 0.8237, 0.0477, 0.0067], ["O", 0.6901, 0.6028, 0.2941], ["Ta", 0.3132, 0.4436, 0.0445], ["O", 0.9256, 0.7462, 0.6818], ["O", 0.2743, 0.3757, 0.1828], ["O", 0.1959, 0.7472, 0.6611], ["O", 0.6873, 0.9716, 0.0458], ["Ti", 0.1004, 0.6954, 0.0393], ["O", 0.4261, 0.9477, 0.7496], ["O", 0.4814, 0.7158, 0.8442], ["O", 0.6099, 0.1037, 0.6933], ["Ti", 0.96, 0.1362, 0.7575], ["O", 0.146, 0.7943, 0.4296]]}, "structure_after_r2scan": {"lattice_angstrom": [[11.232, 0.045, -0.071], [0.045, 11.327, 0.03], [-0.071, 0.03, 11.093]], "sites_fractional": [["Ti", 0.2406, 0.3071, 0.3436], ["O", 0.1196, 0.4172, 0.3687], ["Ti", 0.3598, 0.0397, 0.8716], ["Ti", 0.0125, 0.143, 0.2461], ["O", 0.8648, 0.15, 0.1294], ["Ta", 0.8232, 0.6096, 0.1544], ["Ti", 0.52, 0.7151, 0.6841], ["Ti", 0.7776, 0.7513, 0.6212], ["O", 0.1374, 0.8294, 0.1299], ["Ta", 0.5394, 0.6667, 0.9921], ["O", 0.4931, 0.016, 0.4794], ["O", 0.8384, 0.1041, 0.8559], ["Ti", 0.2323, 0.3196, 0.7863], ["O", 0.943, 0.2956, 0.2604], ["O", 0.2106, 0.5916, 0.0537], ["O", 0.8248, 0.4788, 0.7768], ["O", 0.944, 0.9319, 0.0096], ["Ti", 0.3921, 0.4516, 0.5485], ["O", 0.6528, 0.2098, 0.2632], ["O", 0.7419, 0.6429, 0.5054], ["Ti", 0.1028, 0.9818, 0.0019], ["O", 0.3484, 0.7502, 0.3312], ["Ta", 0.6865, 0.2382, 0.6213], ["O", 0.697, 0.6685, 0.0435], ["O", 0.2587, 0.9515, 0.9515], ["O", 0.5155, 0.4686, 0.4299], ["O", 0.4768, 0.0649, 0.9835], ["O", 0.8061, 0.8604, 0.4878], ["Ti", 0.4472, 0.8821, 0.3759], ["Ti", 0.2165, 0.8382, 0.2835], ["O", 0.1041, 0.0852, 0.1209], ["Ta", 0.5288, 0.1528, 0.3545], ["O", 0.5113, 0.5582, 0.6528], ["Ti", 0.8761, 0.0112, 0.4931], ["O", 0.6857, 0.2752, 0.0372], ["O", 0.9525, 0.6355, 0.0505], ["Ti", 0.6719, 0.4922, 0.425], ["Ti", 0.0718, 0.6896, 0.7383], ["O", 0.3335, 0.4085, 0.7059], ["Ti", 0.5361, 0.9842, 0.6399], ["O", 0.7668, 0.3855, 0.3539], ["O", 0.825, 0.7716, 0.2322], ["O", 0.9638, 0.034, 0.6295], ["O", 0.9396, 0.4504, 0.5314], ["O", 0.142, 0.1839, 0.337], ["O", 0.0661, 0.5282, 0.7426], ["O", 0.5167, 0.0045, 0.2526], ["O", 0.5628, 0.2401, 0.5023], ["O", 0.4369, 0.346, 0.9941], ["O", 0.9496, 0.0368, 0.352], ["Ti", 0.544, 0.9646, 0.0919], ["Ta", 0.9504, 0.4126, 0.6903], ["O", 0.2903, 0.5663, 0.5007], ["O", 0.3027, 0.962, 0.3216], ["Ti", 0.9622, 0.431, 0.3621], ["O", 0.3046, 0.1795, 0.811], ["O", 0.8556, 0.2604, 0.6776], ["O", 0.6311, 0.8508, 0.6486], ["O", 0.5891, 0.8136, 0.3465], ["O", 0.7613, 0.1201, 0.5107], ["O", 0.4426, 0.5664, 0.075], ["O", 0.4221, 0.7907, 0.5494], ["Ti", 0.735, 0.7501, 0.3583], ["O", 0.3957, 0.2215, 0.302], ["O", 0.9354, 0.5674, 0.2891], ["O", 0.3133, 0.3272, 0.4895], ["O", 0.6935, 0.4147, 0.5883], ["O", 0.6216, 0.3206, 0.7723], ["O", 0.0732, 0.0753, 0.8657], ["O", 0.0676, 0.2862, 0.7369], ["O", 0.2099, 0.3859, 0.9322], ["O", 0.795, 0.4476, 0.1288], ["Ti", 0.7765, 0.2935, 0.1883], ["Ti", 0.27, 0.7216, 0.5064], ["O", 0.496, 0.8133, 0.0648], ["O", 0.6835, 0.6646, 0.7346], ["O", 0.5997, 0.5059, 0.8998], ["Ti", 0.5851, 0.3434, 0.9364], ["O", 0.0984, 0.7575, 0.8833], ["Ti", 0.6624, 0.4956, 0.738], ["Ti", 0.831, 0.043, 0.009], ["O", 0.6922, 0.6012, 0.2915], ["Ta", 0.3108, 0.4499, 0.0528], ["O", 0.9256, 0.7398, 0.6809], ["O", 0.2703, 0.3829, 0.1925], ["O", 0.1955, 0.7353, 0.6515], ["O", 0.6952, 0.9675, 0.0505], ["Ti", 0.0976, 0.7006, 0.0355], ["O", 0.4186, 0.9568, 0.742], ["O", 0.474, 0.7161, 0.8384], ["O", 0.6157, 0.1047, 0.7025], ["Ti", 0.9655, 0.1332, 0.7596], ["O", 0.1436, 0.7888, 0.417]]}, "run_times": ["r²SCAN and HSE06 on the channel's crystal in our DFT code (8 atoms): 8 s on 16 vCPUs (Intel Xeon).", "melt and quench of the insulator on the channel with PET-MAD, 10 runs (273 atoms): 1,350 to 2,821 s each on 16 vCPUs (AMD EPYC).", "r²SCAN relaxation of the stack in our DFT code, 10 runs (369 atoms): 240 to 764 s each on 16 vCPUs (Intel Xeon).", "melt, quench and vibrations of the glass with PET-MAD, on its energy's gradient, 6 runs (93 atoms): 1,934 to 2,154 s each on 4 vCPUs (Intel Xeon).", "r²SCAN relaxation of the glass in our DFT code, 6 runs (93 atoms): 143 to 444 s each on 16 vCPUs (AMD EPYC, Intel Xeon).", "levels of the glass in our DFT code, once with HSE06 and twice with dielectric-dependent PBE0, 6 runs (93 atoms): 207 to 388 s each on 16 vCPUs (AMD EPYC, Intel Xeon)."]}